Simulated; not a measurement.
{"formula": "Y2Ag3BiS6", "space_group": "C2/m", "property": "elastic stiffness", "method": {"name": "r²SCAN, from the stresses under strains of about 1% with the atoms relaxed, at 0 K", "program": "dft", "known_error": "In our tests of r²SCAN on semiconductors and insulators without moments, the bulk modulus was typically 6% from the measured one (167 crystals), and the shear modulus 4%, mostly too high (57)."}, "notes": ["The constants are the independent ones, in Voigt's notation, with x along a and y in the plane of a and b.", "The first three moduli are a polycrystal's, as Hill's means of Reuss's and Voigt's bounds, and they give the sound speeds and the Debye temperature. The hydrostatic bulk modulus is a single crystal's, in the limit of zero pressure. The minimum conductivity is Cahill's estimate of what vibrations alone would carry in the same solid fully disordered, at high temperature, and isn't the crystal's.", "An elastically stable crystal can still have unstable vibrations.", "The values leave out spin–orbit coupling.", "The remaining notes are on the crystal's structure and ground state.", "r²SCAN puts Cu's and Ag's filled d levels too high, so such a compound's gap is typically 0.6 to 1.1 eV too narrow, and can close.", "With spin–orbit coupling a gap in r²SCAN is usually too narrow, so it needn't be nearer the real one than the gap without."], "caution": "Some of these results are doubtful; see the notes after them.", "structure": {"cell": {"a": 17.015, "b": 4.011, "c": 7.764, "beta": 100.13}, "sites": [["Ag", "2a", 0, 0, 0], ["Ag", "4i", 0.3302, 0, 0.6794], ["Y", "4i", 0.3328, 0, 0.1698], ["Bi", "2c", 0, 0, 0.5], ["S", "4i", 0.1672, 0, 0.5866], ["S", "4i", 0.1691, 0, 0.0744], ["S", "4i", 0.4981, 0, 0.2437]], "relaxed_in": "r²SCAN", "starting_structure": "a calculated one from the Alexandria database"}, "values": {"bulk_modulus_GPa": 68.1, "shear_modulus_GPa": 15.6, "young_modulus_GPa": 43.6, "poisson_ratio": 0.39, "elastically_stable": true, "elastic_constants_GPa": {"C11": 75.0, "C12": 55.1, "C13": 67.8, "C22": 124, "C23": 49.0, "C33": 88.1, "C44": 15.4, "C55": 25.4, "C66": 22.8, "C15": 7.0, "C25": 3.6, "C35": 13.8, "C46": 13.2}, "density_g_per_cm3": 5.75, "hydrostatic_bulk_modulus_GPa": 66.1, "bulk_modulus_bounds_GPa": [66.1, 70.1], "shear_modulus_bounds_GPa": [10.9, 20.4], "universal_anisotropy_index": 4.4, "bulk_over_shear_modulus": 4.35, "young_moduli_along_x_y_z_GPa": [19.3, 83.5, 24.6], "linear_compressibilities_along_x_y_z_per_TPa": [6.9, 3.13, 5.1], "longitudinal_sound_speed_km_per_s": 3.93, "transverse_sound_speed_km_per_s": 1.65, "mean_sound_speed_km_per_s": 1.87, "debye_temperature_K": 199, "minimum_lattice_thermal_conductivity_W_per_m_K": 0.52}, "ground_state": {"method": "r²SCAN", "program": "dft", "energy_above_hull_meV_per_atom": 29, "magnetic_order": "none"}, "notes_on_the_results": {"notes": ["The crystal is so anisotropic that its polycrystal's shear modulus, and what follows from that, is only a rough guide."]}, "run_times": {"this_property": ["r²SCAN relaxation in a fixed cell for the elastic constants, 9 runs (12 atoms, 80 k-points): from 9 s (3 steps) to 61 s (4 steps) on 16 vCPUs, summing to 3.0 min."]}}